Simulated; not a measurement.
{"formula": "Pb3Bi2S6", "space_group": "Cmcm", "property": "relaxed structure and ground state", "method": {"name": "r²SCAN+D3", "program": "dft", "in_general": "The crystal is relaxed with density functional theory in a plane-wave PAW code, using r²SCAN+D3, with spin. That is r²SCAN, a meta-GGA functional, with the D3(BJ) correction for dispersion forces. DFT starts from a learned potential's guess (PET-MAD or PET-OMat) where that lies near the starting structure, and from the starting structure too where the guess goes far. A few collinear magnetic orders are tried wherever a moment survives, and the relaxation keeps the starting symmetry unless such an order lowers it. All this is at 0 K, for perfectly ordered crystals, without zero-point energy, spin–orbit coupling or a Hubbard U. D3 adds an attraction between pairs of atoms, whose strength goes by their elements and their numbers of neighbours. It is used with Becke–Johnson damping and without its three-body term. D4 has one, but its pair terms differ too, since they depend on charges and have other fitted numbers. In the binding between layers, chains or molecules, that difference outweighed the triples in about half of 38 crystals that we compared. For some elements the pairs' strength can change abruptly with the number of neighbours, which put steps of up to 75 meV per atom in the energies of their measured crystals as we scaled the cells. Such steps turned up with Cr, Mn, Fe, Co, Ni, Ge, Mo, Tc, Ru, Pd, In, Sn, W, Re, Tl and Pb, though seldom with some of them.", "caveats": ["Spin–orbit coupling, which is left out, may narrow or close this gap. In our tests on 266 insulators with bismuth, pooled over methods from PBE and r²SCAN to hybrids and G₀W₀, it took 0.45 eV off the gap in the median, and up to 1.7.", "The real crystal has Pb and Bi mixed almost equally on two sites. This is an ordered model of it, with Bi on the one that it seems to prefer."]}, "notes": ["The dispersion term of r²SCAN+D3 can change abruptly with an atom's number of neighbours. As we scaled measured crystals' cells, this put steps of up to 6 meV per atom in the energies of some with Pb. We didn't check this crystal or its elements' references for such a step. One could make its cell and energy wrong."], "values": {"volume_Å3_per_atom": 25.73, "density_g_per_cm3": 7.23, "formation_energy_eV_per_atom": -0.568, "band_gap_eV": 0.94, "least_direct_gap_eV": 0.94, "magnetic_order": "none"}, "structure": {"cell": {"a": 4.086, "b": 13.395, "c": 20.69}, "sites": [["Pb", "4c", 0, 0.1836, 0.25], ["Bi", "8f", 0, 0.0841, 0.6331], ["Pb", "8f", 0, 0.3568, 0.5469], ["S", "4a", 0, 0, 0], ["S", "4c", 0, 0.8298, 0.25], ["S", "8f", 0, 0.2734, 0.1051], ["S", "8f", 0, 0.451, 0.6643]], "relaxed_in": "r²SCAN+D3", "starting_structure": "a guess, made by exchanging Pb and Bi on two sites of an entry of the Crystallography Open Database", "before_relaxation": {"space_group": "Cmcm", "cell": {"a": 4.09, "b": 13.58, "c": 20.51}, "sites": [["Pb", "4c", 0, 0.1632, 0.25], ["Bi", "8f", 0, 0.082, 0.6428], ["Pb", "8f", 0, 0.3622, 0.5441], ["S", "4a", 0, 0, 0], ["S", "4c", 0, 0.81, 0.25], ["S", "8f", 0, 0.275, 0.087], ["S", "8f", 0, 0.457, 0.673]]}}, "notes_on_the_results": {"notes": ["Relaxed Pb₃Bi₂S₆: space group Cmcm, 22 atoms in the primitive cell, 25.73 Å³ per atom, 7.23 g/cm³", "Neighbours: Pb1 has 8 S (2 at 2.83, 2 at 3.23 and 4 at 3.25 Å, the nearest two 92° apart). Bi has 6 S at 2.68 to 2.98 Å [BiS₆ octahedron, uneven bonds, angles 84 to 94°]. Pb2 has 6 S (5 at 2.74 to 2.97 and 1 at 3.34 Å). S1 has 4 Pb at 2.97 Å and 2 Bi at 2.98 Å. S2 has 2 Bi at 2.68 Å and 2 Pb at 2.83 Å. S3 has 2 Bi at 2.86 Å and 4 Pb (2 at 2.94, 1 at 3.23 and 1 at 3.34 Å). S4 has 3 Pb (1 at 2.74 and 2 at 3.25 Å) and 2 Bi at 2.79 Å.", "DFT ends in this structure both from the starting structure and from a learned potential's guess.", "Formation energy: −0.568 eV per atom, from fcc Pb (space group Fm-3m), rhombohedral Bi (space group R-3m) and orthorhombic S₈ (space group Fddd).", "Magnetism: no moments survive from a start with parallel spins.", "Band gap (r²SCAN+D3): 0.94 eV, direct, at the zone-boundary point k = (0, 1, 0). Spin–orbit coupling, which is left out, may narrow or close this gap. In our tests on 266 insulators with bismuth, pooled over methods from PBE and r²SCAN to hybrids and G₀W₀, it took 0.45 eV off the gap in the median, and up to 1.7. Here k is in the reciprocal axes of the conventional cell."]}, "run_times": {"this_calculation": ["The learned potential PET-MAD, first guess at the structure, which DFT may not use (22 atoms): 9 s on 4 vCPUs (Intel Xeon).", "r²SCAN+D3 single point, 2 runs (22 atoms, 24 k-points, spin-polarised): 19 s each on 4 vCPUs (AMD EPYC).", "r²SCAN+D3 single point (22 atoms, 96 k-points): 13 s on 16 vCPUs (AMD EPYC).", "r²SCAN+D3 relaxation, 2 runs (22 atoms): 12 s (40 k-points, 8 steps) and 12 s (24 k-points, 9 steps) on 16 vCPUs (AMD EPYC).", "r²SCAN+D3 single point with band energies, 2 runs (22 atoms, 48 k-points): 11 s (bands at 13 k-points) and 13 s (bands at 62 k-points) on 16 vCPUs.", "s-dftd3, D3 dispersion energies at several volumes (22 atoms): 1 s on 4 vCPUs (AMD EPYC).", "Together these used 19 vCPU-minutes."]}}